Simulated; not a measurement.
{"film": "amorphous Na₂Si₂O₅", "guest": "Pd", "method": "Plane-wave PAW DFT in our DFT code, at Γ, in fixed periodic cells with one added atom of the guest. Many starts were proposed by a learned potential, and r²SCAN found every structure here, with a cutoff of 330 eV, coarse grids and a held total spin. Energies are single points at those structures, with a free spin and the program's search for lower electronic states, in r²SCAN, r²SCAN+rVV10 and PBEsol at 570 eV, and in HSE06 and DD-PBE0 at 510 eV. (The cutoffs are smooth, and the program's warnings quote their upper ends, 10% higher.) Another method may prefer another site, spin or path than r²SCAN's. DD-PBE0 is PBE0 with 1/ε∞ of exact exchange, here 0.44. A full shell with a wide gap was tested for a magnetic state only in r²SCAN. There is no spin–orbit coupling, and no thermal or zero-point term. A cell's highest filled and lowest empty Kohn–Sham levels are given where they lie at the guest, shifted for its images, which can put them outside the gap.", "cells": "The film is modelled by 6 periodic cells, with no surface, which were chosen from 8 for a low energy, a wide gap and few dangling bonds. First the learned potential PET-MAD-S 1.6 quenched them from the melt at a median rate of about 70 K/ps, with springs to keep hot anions from pairing. r²SCAN, in an earlier build of our DFT code, then aged each by keeping whichever of over 100 local disturbances lowered it, and r²SCAN+rVV10 relaxed it to zero stress. This record uses 2 of them.", "check_against_measurements": "We found no measured energy of solution or charge level to check these against. Ten ions' bonds in silica, two silicate glasses and As₂Se₃ were a mean of 3.7% from those in X-ray absorption, and mostly too long, which missed our mark of 3%. The measured ions have compensating charges nearby, which these lack, and six are in a glass of another composition.", "known_errors": "Cells scatter by a median 0.14 eV, and in 10 trials another seed's first search moved the stablest energy by a mean of 0.15 eV (each about 6% of a typical one), and at worst by 0.65 eV. In cells four times as large, 9 energies at charge +1 moved by a mean of 0.02 eV (about 1%), 16 at +2 by 0.10 eV (2%), and 10 at higher charges by 0.25 eV (5%), and at worst by 0.53 eV. About a tenth of charged sites have a potential that is centred away from the guest, and can be further off. VASP's r²SCAN, at the same structures, differed from 21 energies of solution by a mean of 0.04 eV (1.5%). A search twice as hard found a site over 0.1 eV lower for 16 of 81 charges, and ended that much higher for 3. Real films have rarer and deeper sites, and other defects, than a few small cells do, and their density may differ.", "film_alone": {"atoms_in_a_cell": {"Na": 24, "O": 60, "Si": 24}, "density_g_per_cm3": 2.49, "r²SCAN_permittivity_at_Γ_as_a_median_of_three_cells": {"static": 5.92, "optical": 2.27}, "gap_at_Γ_eV": {"r²SCAN": 4.28, "r²SCAN+rVV10": 4.16, "PBEsol": 3.69, "HSE06": 5.36, "DD-PBE0": 8.0}}, "definitions": "An energy of solution is that of moving one atom from its own crystal (fcc Pd, relaxed in each semilocal method on a dense mesh), or from the vacuum, to the lowest site found in a cell. Any electrons go to or from the middle of that method's gap. A real contact sets another Fermi level, and each eV higher adds the charge × 1 eV, so a negative energy needn't mean that the metal dissolves. A charge is the whole cell's, and needn't be the guest's oxidation state. Its images are corrected by Kumagai and Oba's scheme. Charges from −1 to +2 were tried. A learned potential relaxed over 100 starts in a cell, in its voids and its bonds, and at each charge r²SCAN relaxed the lowest few and some others. In cell 1 r²SCAN also started from low sites found there for Ru, Ti and Ta. In cell 2 r²SCAN also started from low sites found there for Zn, Rh and Ga. The guest replaces no atom, so a slow reaction with the film could end lower. A charge has values only if r²SCAN leaves no loose electron, hole or spin in the film in at least half of the cells, though the film's own bonds may take up or give a pair of electrons. A level under 0 or over the gap lies in a band. Two of the film's atoms count as bonded up to 0.33 Å over their covalent radii's sum, unless both are Si, Ge, B or P and they share two or more N, O or C neighbours. A bond is listed as broken or made only if their distance also changes by over 0.5 Å, and a metal's contacts with metals, Si or Ge aren't listed.", "stablest_charge_at_mid-gap": {"r²SCAN": "0", "r²SCAN+rVV10": "0", "PBEsol": "0", "HSE06": "+1", "DD-PBE0": "+2"}, "its_mean_energy_of_solution_eV": {"from_its_crystal": {"r²SCAN": 1.75, "r²SCAN+rVV10": 1.74, "PBEsol": 1.99}, "from_the_free_atom": {"r²SCAN": -2.34, "r²SCAN+rVV10": -2.7, "PBEsol": -2.45, "HSE06": -1.59, "DD-PBE0": -2.08}}, "references'_moments_μB": {"an_atom_of_its_crystal": {"r²SCAN": 0.4, "r²SCAN+rVV10": 0.4, "PBEsol": 0.2}}, "mean_charge_levels_over_the_valence_edge_eV": {"r²SCAN": {"+2/+1": 1.88, "+1/0": 1.91, "0/−1": 4.18}, "r²SCAN+rVV10": {"+2/+1": 1.88, "+1/0": 1.91, "0/−1": 4.15}, "PBEsol": {"+2/0": 1.7, "0/−1": 3.89}, "HSE06": {"+2/+1": 2.66, "+1/0": 2.82, "0/−1": 5.09}, "DD-PBE0": {"+2/+1": 4.12, "+1/0": 4.7, "0/−1": 6.81}}, "methods_agree_on": {"the_stablest_charge": false, "the_sign_from_its_crystal": true, "the_sign_from_the_free_atom": true}, "by_charge": {"−1": {"mean_from_its_crystal_eV": {"r²SCAN": 3.79, "r²SCAN+rVV10": 3.81, "PBEsol": 4.04}, "mean_from_the_free_atom_eV": {"r²SCAN": -0.3, "r²SCAN+rVV10": -0.63, "PBEsol": -0.4, "HSE06": 0.96, "DD-PBE0": 1.54}, "r²SCAN_lowest_sites": {"cell 1": {"from_its_crystal_eV": 3.55, "charge_correction_in_that_eV": 0.22, "film's_bonds_changed": {"broken": {"Na–O": 23, "Si–O": 2}, "made": {"Na–O": 20, "Si–O": 1}}, "neighbours_Å": "O 2.15, O 2.25, O 2.31, O 2.42, Na 2.83", "guest's_Bader_charge_e": 0.49, "cell's_moment_μB": 1.0, "guest's_Hirshfeld_moment_μB": 0.76, "highest_filled_level": {"over_the_film's_valence_edge_eV": 2.34, "share_on_the_guest": 0.48}, "lowest_empty_level": {"over_the_film's_valence_edge_eV": 4.2, "share_on_the_guest": 0.71}, "atoms_within_3.6_Å_of_the_guest_xyz": "O 1.89 -0.10 1.02; O -1.92 -0.16 -1.16; O 0.58 -1.33 -1.80; O -0.38 1.19 2.08; Na 2.27 1.62 -0.49; O -1.99 -1.92 0.92; Si -2.77 -1.22 -0.34; Si 1.12 -2.63 -1.07; Na 0.55 -0.86 2.90; Si 3.07 -0.96 0.29; Na -1.94 2.17 -1.56; O 2.36 -2.50 0.00; O -0.12 -3.43 -0.37; Na 2.03 -0.03 -2.87; Si -0.98 -3.23 1.04; Si 0.59 2.29 2.67; Na -2.10 2.55 1.40"}, "cell 2": {"from_its_crystal_eV": 4.03, "charge_correction_in_that_eV": 0.35, "film's_bonds_changed": {"broken": {"Na–O": 12, "Si–O": 2}, "made": {"Na–O": 9, "Si–O": 1}}, "neighbours_Å": "O 2.13, Si 2.28, O 2.34, Na 2.86, Na 3.64", "guest's_Bader_charge_e": -0.23, "cell's_moment_μB": 1.0, "guest's_Hirshfeld_moment_μB": 0.54, "highest_filled_level": {"over_the_film's_valence_edge_eV": 3.47, "share_on_the_guest": 0.43}, "lowest_empty_level": {"over_the_film's_valence_edge_eV": 4.44, "share_on_the_guest": 0.38}, "atoms_within_3.6_Å_of_the_guest_xyz": "O -0.73 -1.44 1.39; Si 0.02 1.37 1.83; O 0.44 0.81 -2.15; Na 0.39 2.74 -0.73; O -0.51 -1.72 -2.42; Si -0.28 -0.23 -3.13; Na 2.62 0.50 -1.81; O 0.50 2.87 1.57; O 0.58 -3.23 -0.51; O -1.43 1.32 2.71; O 1.16 0.84 3.04; Si -0.10 -2.27 2.54"}}}, "0": {"mean_from_its_crystal_eV": {"r²SCAN": 1.75, "r²SCAN+rVV10": 1.74, "PBEsol": 1.99}, "mean_from_the_free_atom_eV": {"r²SCAN": -2.34, "r²SCAN+rVV10": -2.7, "PBEsol": -2.45, "HSE06": -1.45, "DD-PBE0": -1.27}, "r²SCAN_lowest_sites": {"cell 1": {"from_its_crystal_eV": 1.74, "film's_bonds_changed": {"broken": {"Na–O": 4, "Si–O": 1}, "made": {"Na–O": 4, "Si–O": 1}}, "neighbours_Å": "O 2.09, O 2.10, Na 2.73, Na 2.83", "guest's_Bader_charge_e": -0.14, "cell's_moment_μB": 0, "highest_filled_level": {"over_the_film's_valence_edge_eV": 1.99, "share_on_the_guest": 0.8}, "atoms_within_3.6_Å_of_the_guest_xyz": "O 1.51 -0.71 1.25; O -1.61 0.72 -1.13; Na -1.31 -0.96 2.19; Na -0.63 -2.60 -0.93; Na 2.37 1.34 0.85; Na -2.04 2.09 0.55; Si -1.83 -0.28 -2.37; Si 1.52 -2.27 1.38; O -0.30 -0.25 -3.14; O 1.73 2.35 -1.34; O 1.57 -1.99 -2.36; O 1.57 -3.11 -0.04; O -2.41 -2.44 0.85; Si 1.24 -0.69 -3.24; Na -0.22 2.11 -2.85; O 0.22 -2.78 2.22"}, "cell 2": {"from_its_crystal_eV": 1.76, "film's_bonds_changed": {"broken": {"Na–O": 4}, "made": {"Na–O": 5}}, "neighbours_Å": "O 2.08, O 2.12, Na 2.66, Na 2.75, Na 2.86", "guest's_Bader_charge_e": -0.14, "cell's_moment_μB": 0, "highest_filled_level": {"over_the_film's_valence_edge_eV": 1.7, "share_on_the_guest": 0.79}, "atoms_within_3.6_Å_of_the_guest_xyz": "O 0.10 -0.27 2.06; O 0.15 0.46 -2.07; Na 0.78 2.01 1.56; Na 0.68 -1.80 -1.97; Na 2.64 0.60 -0.92; Si -0.66 1.82 -2.21; O -0.43 2.85 -0.94; Si -1.01 -1.26 2.65; O -1.88 -2.03 1.49"}}}, "+1": {"mean_from_its_crystal_eV": {"r²SCAN": 1.98, "r²SCAN+rVV10": 1.91, "PBEsol": 2.35}, "mean_from_the_free_atom_eV": {"r²SCAN": -2.12, "r²SCAN+rVV10": -2.53, "PBEsol": -2.09, "HSE06": -1.59, "DD-PBE0": -1.96}, "r²SCAN_lowest_sites": {"cell 1": {"from_its_crystal_eV": 1.93, "charge_correction_in_that_eV": 0.18, "film's_bonds_changed": {"broken": {"Na–O": 6, "Si–O": 1}, "made": {"Na–O": 7, "Si–O": 1}}, "neighbours_Å": "O 2.13, O 2.23, O 2.23, O 2.33, Na 2.78", "guest's_Bader_charge_e": 0.53, "cell's_moment_μB": 1.0, "guest's_Hirshfeld_moment_μB": 0.75, "highest_filled_level": {"over_the_film's_valence_edge_eV": 2.06, "share_on_the_guest": 0.58}, "atoms_within_3.6_Å_of_the_guest_xyz": "O -0.16 2.12 -0.14; O -2.21 0.12 -0.24; O -0.13 -2.21 0.31; O 2.28 0.51 -0.01; Na 1.26 1.62 1.88; Na 1.52 -2.17 -1.15; Si -2.74 0.56 1.20; Na -2.11 -2.09 -0.80; Si 0.15 2.65 -1.63; O -1.86 0.64 2.54; Si 2.66 1.97 -0.52; O -0.56 1.72 -2.87; Si -0.02 -3.21 1.51; O 1.80 2.42 -1.89"}, "cell 2": {"from_its_crystal_eV": 2.02, "charge_correction_in_that_eV": 0.12, "film's_bonds_changed": {"broken": {"Na–O": 12, "Si–O": 1}, "made": {"Na–O": 12, "Si–O": 1}}, "neighbours_Å": "O 2.10, O 2.14, O 2.27, O 2.56, Na 2.63, Na 2.92", "guest's_Bader_charge_e": 0.5, "cell's_moment_μB": 1.0, "guest's_Hirshfeld_moment_μB": 0.75, "highest_filled_level": {"over_the_film's_valence_edge_eV": 1.37, "share_on_the_guest": 0.58}, "lowest_empty_level": {"over_the_film's_valence_edge_eV": 3.22, "share_on_the_guest": 0.66}, "atoms_within_3.6_Å_of_the_guest_xyz": "O -1.87 0.80 -0.53; O 2.05 -0.60 0.13; O -0.21 -2.15 -0.68; O 0.45 2.51 0.24; Na 1.81 1.13 -1.53; Na 0.55 -2.38 1.60; Si -2.66 -0.28 -1.39; Na -1.88 2.41 0.92; Na 1.87 -2.00 -1.71; Si -1.62 -2.90 -0.48; O -2.84 -1.75 -0.64; Na -1.04 2.61 -1.92; Na 0.51 1.86 2.86; Si 3.24 -0.96 1.08"}}}, "+2": {"mean_from_its_crystal_eV": {"r²SCAN": 2.24, "r²SCAN+rVV10": 2.11, "PBEsol": 2.29}, "mean_from_the_free_atom_eV": {"r²SCAN": -1.85, "r²SCAN+rVV10": -2.33, "PBEsol": -2.15, "HSE06": -1.57, "DD-PBE0": -2.08}, "r²SCAN_lowest_sites": {"cell 1": {"from_its_crystal_eV": 2.0, "charge_correction_in_that_eV": 0.97, "film's_bonds_changed": {"broken": {"Na–O": 6, "Si–O": 1}, "made": {"Na–O": 7, "Si–O": 1}}, "neighbours_Å": "O 1.96, O 2.00, O 2.10, O 2.12, Na 2.85", "guest's_Bader_charge_e": 0.89, "cell's_moment_μB": 0, "highest_filled_level": {"over_the_film's_valence_edge_eV": -0.56, "share_on_the_guest": 0.59}, "lowest_empty_level": {"over_the_film's_valence_edge_eV": 2.22, "share_on_the_guest": 0.56}, "atoms_within_3.6_Å_of_the_guest_xyz": "O -0.21 1.93 -0.26; O -2.00 -0.06 -0.12; O 2.07 0.36 -0.04; O -0.03 -2.09 0.36; Na 1.36 1.51 2.00; Na 1.56 -2.30 -1.16; Si -2.70 0.42 1.27; Si 0.15 2.54 -1.72; Na -2.06 -2.29 -0.77; Si 2.59 1.81 -0.54; O -1.85 0.51 2.62; O -0.56 1.66 -2.96; O 1.79 2.30 -1.92; Si 0.04 -3.15 1.54"}, "cell 2": {"from_its_crystal_eV": 2.48, "charge_correction_in_that_eV": 0.79, "film's_bonds_changed": {"broken": {"Na–O": 17, "Si–O": 1}, "made": {"Na–O": 13, "Si–O": 1}}, "neighbours_Å": "O 2.00, O 2.02, O 2.03, O 2.11, Na 2.68", "guest's_Bader_charge_e": 0.9, "cell's_moment_μB": 0, "highest_filled_level": {"over_the_film's_valence_edge_eV": -0.73, "share_on_the_guest": 0.58}, "lowest_empty_level": {"over_the_film's_valence_edge_eV": 1.8, "share_on_the_guest": 0.57}, "atoms_within_3.6_Å_of_the_guest_xyz": "O -1.88 0.56 -0.43; O -0.30 -1.97 -0.34; O 1.97 -0.50 0.03; O 0.37 2.06 0.25; Na 1.80 1.05 -1.69; Si -2.78 -0.48 -1.27; Na 0.34 -2.40 2.05; Na -2.10 2.22 1.01; Na 1.78 -2.17 -1.60; Si -1.63 -2.92 -0.29; Si 3.02 -1.03 1.09; Na -1.30 2.46 -1.93; O -2.95 -1.92 -0.46; Na 0.28 1.76 3.13"}}}}, "run_times": ["the guest's starting places, by geometry alone, 2 runs: 10 to 11 s each on 4 vCPUs (AMD EPYC 9755).", "relaxations with a learned potential, and not DFT, 16 runs (109 atoms): 6 to 30 s each on one shared H100.", "relaxations at each charge, in r²SCAN at the searches' cutoff, in our DFT code, 2 runs (109 atoms): 130 to 149 s each on one H100.", "relaxations at each charge, in r²SCAN at the searches' cutoff, in our DFT code, 9 runs (109 atoms): 407 to 1,013 s each on 4 vCPUs (AMD EPYC 9755).", "relaxations of the film with the guest taken out, in r²SCAN at the searches' cutoff, in our DFT code, 5 runs (108 atoms): 198 to 588 s each on 4 vCPUs (AMD EPYC 9755).", "single points in r²SCAN, with the search for lower states, in our DFT code, 5 runs (108 atoms): 54 to 245 s each on 8 vCPUs (AMD EPYC 9755).", "single points in r²SCAN, then r²SCAN+rVV10, then PBEsol, with the search for lower states, in our DFT code, 10 runs (108 to 109 atoms): 43 to 356 s each on 8 vCPUs (AMD EPYC, AMD EPYC 9755).", "single points in HSE06, then DD-PBE0, with the search for lower states, in our DFT code, 2 runs (108 atoms): 13 to 14 s each on one H200.", "single points in HSE06, then DD-PBE0, with the search for lower states, in our DFT code, 8 runs (109 atoms): 26 to 49 s each on one H100.", "the free atom in r²SCAN, in our DFT code (1 atoms): 465 s on 8 vCPUs (AMD EPYC).", "the free atom in r²SCAN+rVV10, in our DFT code (1 atoms): 400 s on 8 vCPUs (AMD EPYC).", "the free atom in PBEsol, in our DFT code (1 atoms): 123 s on 8 vCPUs (AMD EPYC).", "the free atom in HSE06, in our DFT code (1 atoms): 120 s on 8 vCPUs (AMD EPYC).", "the free atom in DD-PBE0, in our DFT code (1 atoms): 174 s on 8 vCPUs (AMD EPYC 9755).", "the guest's own crystal, relaxed in r²SCAN, in our DFT code (1 atoms): 10 s on 8 vCPUs (AMD EPYC).", "the guest's own crystal, relaxed in r²SCAN+rVV10, in our DFT code (1 atoms): 13 s on 8 vCPUs (AMD EPYC).", "the guest's own crystal, relaxed in PBEsol, in our DFT code (1 atoms): 11 s on 8 vCPUs (AMD EPYC)."]}